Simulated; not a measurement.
{"material": "amorphous SiO₂/largely crystalline HfO₂ with an oxide layer of 50% Dy and 50% V", "family": "dipole layers between amorphous silica and largely crystalline hafnia", "design": {"dopant": "Dy", "codopant": "V", "share": 50}, "added_cations_1e14_per_cm2": {"Dy": 3.63, "V": 3.63}, "method": "Learned potentials made this structure. NEP89 quenched the two films, and PET-MAD relaxed them, and then, with every mass set to 25 u, melted the middle of the stack at 5000 K, held it at 3200 K for 4.5 ps, cooled it to 1400 K in 9 ps and then to 100 K, and relaxed it. r²SCAN in our DFT code at 500 eV (PAW, Γ point, dipole correction) then relaxed it for up to 12 steps, towards 0.12 eV/Å. Atoms tagged 0 stayed where the potentials put them, and those tagged 2 moved as one body. The undoped stacks' and crystalline oxides' values were calculated beforehand in our DFT code, with the same PAW files. A threshold shift is the vacuum step of a blank, which is the same stack with a layer of HfO₂, less this stack's. The learned potential is poor for open 4f shells, so it melted Y in place of Dy, and only the DFT relaxation tells the two apart. There Dy is trivalent, with its 4f electrons held in the core, so their levels are left out of the gap.", "check_against_measurements": "This method missed its check: for six elements, differences between mean shifts were 0.32 V off, where 0.25 was allowed and predicting no change gives 0.44. That supports a large change's direction, and not its size. The other quantities are unchecked. Measured with Dy alone, in other stacks: about −0.25 V from a 1 nm cap, of which an unknown share reached the interface (Van Elshocht et al., Journal of Vacuum Science and Technology B 27, 209, 2009). No measured shift was compared for V.", "limits": "There is no silicon channel, gate metal or fixed charge, and the layer was put at the interface by hand. The potentials have no explicit long-range electrostatics. PET-MAD's energies favour large dipoles more than r²SCAN's do, so it probably exaggerates differences between layers. The slab's free faces can set its gap. The melt's height is fixed by an assumed volume for each oxide, which the added thickness mostly repeats.", "note": "This is one small glass. Its step scatters from glass to glass by 0.6 to 1.2 V, depending on the layer, so only the mean of many is a prediction. A state's shares are as our DFT code divides it among the atoms, and another division would give other shares.", "caution": "Some of these results are doubtful; see the notes after them.", "zero_of_the_shifts": "The blank only adds HfO₂ to HfO₂, which should shift nothing, yet its vacuum step lies 0.26 ± 0.05 V from that of the stack with no layer, for an unknown cause. So the zero of these shifts is unsure by about that much, and those from the blank were mostly more negative than the measured ones.", "threshold_shift_of_all_cells_V": {"mean": -0.297, "standard_error": 0.083, "cells": 126, "mean_from_the_stack_with_no_layer": -0.037}, "r2SCAN": {"vacuum_step_hafnia_less_silica_eV": -1.718, "slab_gap_eV": 1.591, "highest_filled_state_shares": {"O": 0.95, "Si": 0.02, "Hf": 0.0, "V": 0.0, "Dy": 0.03}, "lowest_empty_state_shares": {"O": 0.25, "Si": 0.01, "Hf": 0.01, "V": 0.73, "Dy": 0.0}, "threshold_shift_V": 0.3, "largest_force_left_eV_per_angstrom": 0.107, "dopants": {"Dy": {"effective_coordination_number": 4.74, "oxygen_bond_angstrom": 2.25, "share_of_its_oxygens_on_Si": 0.41, "share_of_its_oxygens_on_Hf": 0.24}, "V": {"effective_coordination_number": 3.74, "oxygen_bond_angstrom": 1.723, "share_of_its_oxygens_on_Si": 0.2, "share_of_its_oxygens_on_Hf": 0.4}}, "Si_O_Si_bridges": 44, "oxygens_on_one_Si": 8, "O_O_bonds": 0}, "structure_from_the_learned_potentials": {"cell_angstrom": [10.5, 10.5, 30.0], "elements": "O O O O O O Si O O O O O Si Si O O Si O O Si O O Si Si O O O Si O Si Si O O O O O Si O O O Si O O Si Si Si O Si Si Si Si Si O O Si Si O O O O O Si O O Si O O O O O O O Hf O Hf Hf O Hf Hf Hf O Hf O O O O O O O Hf Hf O Hf Hf O O O O Hf O O O Hf O O O O Hf O O O O O Hf O O O Hf Hf Hf O Hf O O O Hf Hf O O O O O O O O O O Hf Hf O O O Hf O O O O O O V O O O O V O O O V O Dy Dy Dy O Dy O O V", "tags": "110111010000111101000011111101010110011010100010111110011111100110000001211121212222122121212111212211212112111221112111122221221122122221211122111111111111111111111111", "positions_angstrom": [[8.753, 1.482, 11.905], [4.401, 1.726, 13.386], [5.738, 10.232, 6.464], [5.704, 3.92, 14.125], [3.111, 4.592, 13.58], [4.312, 1.048, 10.781], [6.43, 6.566, 7.692], [2.068, 5.806, 11.577], [1.25, 0.537, 7.577], [0.655, 1.933, 5.457], [3.642, 8.702, 6.902], [6.142, 5.999, 9.214], [5.857, 4.755, 15.487], [5.129, 6.777, 10.232], [10.063, 1.326, 9.236], [2.727, 10.386, 12.485], [0.728, 7.141, 8.093], [2.247, 1.958, 9.58], [9.621, 7.134, 5.546], [8.644, 1.46, 8.431], [10.139, 5.967, 7.85], [3.02, 0.403, 5.784], [5.877, 2.42, 13.554], [9.174, 0.023, 12.437], [3.718, 7.117, 13.421], [8.348, 5.989, 13.436], [10.34, 4.217, 13.121], [3.388, 5.748, 12.52], [0.461, 9.756, 5.351], [4.791, 7.665, 14.478], [0.999, 1.764, 8.614], [4.586, 5.764, 11.379], [2.16, 6.698, 7.441], [0.969, 7.334, 9.65], [6.475, 2.501, 12.057], [4.944, 6.432, 6.978], [1.363, 0.512, 5.96], [7.763, 2.311, 9.564], [7.97, 9.407, 12.091], [7.773, 0.113, 8.205], [3.228, 0.655, 9.67], [8.379, 9.39, 6.035], [9.969, 6.26, 11.452], [7.14, 9.61, 7.092], [4.124, 10.233, 6.841], [3.674, 7.267, 7.613], [5.413, 10.037, 12.533], [10.28, 2.947, 6.441], [0.925, 6.856, 11.18], [6.46, 8.848, 12.258], [1.573, 9.695, 11.56], [7.868, 2.625, 11.182], [1.952, 10.324, 17.155], [0.056, 8.493, 7.498], [9.87, 8.713, 6.045], [4.19, 0.544, 12.304], [9.432, 10.435, 14.01], [1.374, 8.172, 12.016], [5.457, 6.392, 15.38], [6.233, 8.003, 13.688], [8.392, 4.137, 11.398], [9.252, 5.818, 6.494], [8.962, 2.128, 6.979], [5.945, 7.977, 10.996], [9.241, 5.13, 12.397], [9.746, 4.379, 5.85], [3.961, 7.389, 9.208], [6.796, 8.162, 7.755], [7.65, 5.815, 6.9], [4.055, 0.388, 8.335], [0.745, 3.134, 7.757], [2.248, 9.915, 10.079], [5.223, 6.741, 23.118], [8.787, 9.566, 20.786], [5.384, 0.467, 19.266], [5.273, 5.779, 19.443], [5.222, 2.857, 24.592], [7.028, 8.442, 20.547], [3.472, 4.153, 24.222], [1.665, 0.412, 19.241], [1.723, 2.857, 24.594], [6.974, 9.404, 24.219], [10.473, 0.374, 22.833], [6.972, 2.903, 22.637], [3.611, 4.553, 18.867], [5.225, 8.109, 24.59], [5.222, 0.049, 24.644], [3.625, 7.1, 19.085], [3.471, 2.902, 22.637], [8.602, 5.805, 19.284], [3.473, 9.403, 24.219], [7.064, 9.814, 19.001], [6.97, 4.153, 24.222], [10.395, 3.181, 20.405], [6.865, 7.066, 19.091], [6.923, 4.578, 18.976], [3.473, 0.375, 22.83], [3.56, 10.011, 19.134], [8.721, 6.739, 23.12], [10.476, 8.153, 22.633], [1.681, 9.525, 20.71], [8.772, 1.766, 20.95], [10.473, 9.401, 24.221], [1.807, 1.754, 20.879], [3.474, 5.626, 22.833], [4.161, 8.928, 15.345], [5.118, 1.77, 20.888], [1.722, 6.739, 23.117], [0.026, 6.912, 19.035], [7.026, 1.843, 19.096], [2.167, 3.738, 16.79], [8.723, 8.108, 24.591], [8.722, 0.05, 24.649], [6.977, 3.205, 20.545], [8.71, 4.319, 20.809], [1.637, 4.293, 20.444], [10.474, 2.901, 22.64], [8.732, 0.514, 19.297], [10.464, 8.384, 20.491], [3.442, 3.17, 20.512], [10.425, 9.763, 18.867], [5.224, 1.49, 23.119], [3.474, 8.152, 22.635], [1.722, 5.299, 24.645], [5.222, 5.299, 24.646], [1.939, 5.927, 19.187], [1.723, 1.489, 23.121], [8.724, 2.858, 24.594], [8.736, 7.041, 20.949], [5.19, 4.311, 20.847], [8.719, 5.299, 24.648], [6.971, 5.625, 22.832], [1.78, 7.03, 20.936], [6.976, 8.154, 22.634], [1.722, 8.107, 24.588], [6.975, 0.377, 22.832], [1.724, 0.048, 24.647], [3.537, 8.499, 20.561], [10.472, 4.153, 24.224], [5.222, 7.025, 21.045], [5.318, 9.553, 20.797], [4.924, 4.051, 16.633], [8.725, 1.49, 23.123], [10.47, 5.625, 22.834], [9.961, 4.314, 18.634], [8.47, 0.99, 16.978], [5.662, 0.482, 17.108], [0.09, 10.302, 11.651], [10.38, 5.272, 15.771], [0.011, 6.678, 16.822], [8.774, 6.471, 17.317], [10.246, 8.038, 15.866], [1.983, 0.073, 14.737], [6.704, 1.51, 14.677], [3.568, 3.076, 17.21], [10.489, 1.753, 18.943], [7.397, 4.758, 15.922], [1.683, 6.457, 17.242], [3.097, 10.42, 15.879], [0.071, 2.335, 15.653], [7.962, 7.001, 15.186], [9.158, 3.52, 16.729], [1.272, 3.905, 14.538], [3.596, 1.645, 16.129], [10.397, 0.165, 15.823], [3.463, 2.023, 18.732], [7.345, 9.337, 15.761], [7.011, 0.415, 16.092]]}, "structure_after_r2SCAN": {"cell_angstrom": [10.5, 10.5, 30.0], "elements": "O O O O O O Si O O O O O Si Si O O Si O O Si O O Si Si O O O Si O Si Si O O O O O Si O O O Si O O Si Si Si O Si Si Si Si Si O O Si Si O O O O O Si O O Si O O O O O O O Hf O Hf Hf O Hf Hf Hf O Hf O O O O O O O Hf Hf O Hf Hf O O O O Hf O O O Hf O O O O Hf O O O O O Hf O O O Hf Hf Hf O Hf O O O Hf Hf O O O O O O O O O O Hf Hf O O O Hf O O O O O O V O O O O V O O O V O Dy Dy Dy O Dy O O V", "tags": "110111010000111101000011111101010110011010100010111110011111100110000001211121212222122121212111212211212112111221112111122221221122122221211122111111111111111111111111", "positions_angstrom": [[8.794, 1.461, 11.894], [4.443, 1.68, 13.379], [5.738, 10.232, 6.464], [5.854, 3.87, 14.022], [3.231, 4.466, 13.467], [4.33, 0.989, 10.775], [6.43, 6.566, 7.692], [2.132, 5.787, 11.549], [1.25, 0.537, 7.577], [0.655, 1.933, 5.457], [3.642, 8.702, 6.902], [6.142, 5.999, 9.214], [6.042, 4.659, 15.402], [5.141, 6.789, 10.215], [10.064, 1.323, 9.233], [2.712, 10.395, 12.457], [0.728, 7.141, 8.093], [2.238, 1.925, 9.599], [9.621, 7.134, 5.546], [8.644, 1.46, 8.431], [10.139, 5.967, 7.85], [3.02, 0.403, 5.784], [5.938, 2.345, 13.493], [9.198, -0.002, 12.429], [3.769, 7.014, 13.455], [8.482, 5.947, 13.43], [10.42, 4.112, 13.066], [3.454, 5.689, 12.483], [0.461, 9.756, 5.351], [4.894, 7.543, 14.462], [0.999, 1.764, 8.614], [4.647, 5.759, 11.358], [2.16, 6.698, 7.441], [0.98, 7.342, 9.648], [6.483, 2.4, 11.98], [4.944, 6.432, 6.978], [1.363, 0.512, 5.96], [7.775, 2.317, 9.551], [7.976, 9.402, 12.097], [7.773, 0.113, 8.205], [3.228, 0.628, 9.67], [8.379, 9.39, 6.035], [10.042, 6.173, 11.419], [7.14, 9.61, 7.092], [4.124, 10.233, 6.841], [3.674, 7.267, 7.613], [5.393, 9.963, 12.574], [10.28, 2.947, 6.441], [0.975, 6.824, 11.165], [6.477, 8.818, 12.251], [1.58, 9.654, 11.537], [7.893, 2.587, 11.164], [2.126, 10.185, 17.119], [0.056, 8.493, 7.498], [9.87, 8.713, 6.045], [4.2, 0.499, 12.296], [9.491, 10.414, 13.999], [1.399, 8.136, 12.029], [5.588, 6.281, 15.354], [6.299, 7.904, 13.636], [8.401, 4.093, 11.426], [9.252, 5.818, 6.494], [8.962, 2.128, 6.979], [5.963, 7.993, 10.961], [9.324, 5.058, 12.379], [9.746, 4.379, 5.85], [3.961, 7.389, 9.208], [6.796, 8.162, 7.755], [7.65, 5.815, 6.9], [4.055, 0.388, 8.335], [0.745, 3.134, 7.757], [2.263, 9.872, 10.064], [5.501, 6.721, 23.009], [9.046, 9.52, 20.697], [5.648, 0.41, 19.178], [5.541, 5.724, 19.328], [5.5, 2.837, 24.482], [7.289, 8.386, 20.435], [3.75, 4.133, 24.112], [1.918, 0.349, 19.166], [2.001, 2.837, 24.485], [7.252, 9.384, 24.11], [10.751, 0.354, 22.724], [7.25, 2.883, 22.528], [3.876, 4.49, 18.735], [5.503, 8.089, 24.48], [5.5, 0.029, 24.534], [3.898, 7.047, 18.966], [3.749, 2.882, 22.527], [8.871, 5.732, 19.2], [3.751, 9.383, 24.11], [7.321, 9.75, 18.902], [7.248, 4.133, 24.112], [10.663, 3.121, 20.293], [7.148, 6.999, 18.977], [7.191, 4.509, 18.873], [3.751, 0.355, 22.72], [3.825, 9.954, 19.034], [8.999, 6.719, 23.01], [10.754, 8.134, 22.524], [1.938, 9.474, 20.613], [9.039, 1.729, 20.847], [10.751, 9.381, 24.111], [2.074, 1.719, 20.789], [3.752, 5.606, 22.723], [4.318, 8.802, 15.365], [5.385, 1.742, 20.779], [2.0, 6.719, 23.008], [0.275, 6.827, 18.928], [7.292, 1.78, 19.008], [2.396, 3.655, 16.66], [9.001, 8.088, 24.481], [9.0, 0.03, 24.539], [7.24, 3.158, 20.437], [8.983, 4.278, 20.719], [1.894, 4.253, 20.312], [10.752, 2.881, 22.53], [8.986, 0.45, 19.212], [10.722, 8.323, 20.376], [3.702, 3.135, 20.404], [10.662, 9.68, 18.769], [5.502, 1.47, 23.009], [3.752, 8.132, 22.525], [2.0, 5.279, 24.535], [5.5, 5.279, 24.537], [2.216, 5.882, 19.061], [2.001, 1.469, 23.012], [9.002, 2.838, 24.485], [9.006, 7.0, 20.845], [5.449, 4.282, 20.738], [8.997, 5.279, 24.538], [7.249, 5.605, 22.722], [2.056, 6.988, 20.811], [7.254, 8.134, 22.524], [2.0, 8.087, 24.479], [7.253, 0.357, 22.722], [2.002, 0.028, 24.537], [3.805, 8.45, 20.447], [10.75, 4.133, 24.114], [5.501, 6.989, 20.924], [5.585, 9.512, 20.703], [5.164, 3.866, 16.533], [9.003, 1.47, 23.013], [10.748, 5.605, 22.724], [10.195, 4.208, 18.527], [8.659, 0.903, 16.872], [5.903, 0.431, 17.032], [0.094, 10.249, 11.621], [10.655, 5.103, 15.674], [0.245, 6.547, 16.674], [9.031, 6.297, 17.196], [10.408, 7.899, 15.729], [2.117, -0.118, 14.708], [6.812, 1.446, 14.586], [3.772, 2.962, 17.11], [10.752, 1.668, 18.853], [7.578, 4.695, 15.831], [1.916, 6.414, 17.117], [3.252, 10.277, 15.837], [0.264, 2.205, 15.595], [8.098, 6.961, 15.168], [9.36, 3.47, 16.625], [1.423, 3.71, 14.399], [3.761, 1.492, 16.078], [10.561, 0.065, 15.781], [3.675, 1.961, 18.654], [7.498, 9.248, 15.661], [7.206, 0.343, 15.974]]}, "notes_on_the_results": {"known_limit": "Where our DFT code holds a lanthanide's 4f shell in the core, it uses pslibrary's PAW files with an added f projector. That projector was set by agreement with VASP, so a repeat in VASP isn't wholly independent. "}, "run_times": ["melt and quench of 2 cells with the learned potential PET-MAD, 64 runs (168 atoms): 2,543 to 5,725 s each on 4 vCPUs (AMD EPYC, Intel Xeon).", "r²SCAN relaxation in our DFT code, 128 runs (168 atoms): 115 to 1,198 s each on 16 vCPUs (AMD EPYC, Intel Xeon).", "HSE06 single point in our DFT code, 4 runs (168 atoms): 693 to 1,513 s each on 16 vCPUs (AMD EPYC, Intel Xeon)."]}